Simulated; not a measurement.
{"material": "amorphous Ti₀.₈Zr₀.₂O₂ on Si₃Ge", "family": "amorphous insulators on silicon, germanium and other cubic channels", "design": {"channel": "Si3Ge", "host": "Ti", "guest": "Zr", "share": 0.2, "nitrogen": 0}, "what": "band alignment of amorphous Ti₀.₈Zr₀.₂O₂ and Si₃Ge(001), as the mean of 10 stacks", "method": "A stack is periodic, with two abrupt interfaces on Si₃Ge(001), and has no native oxide, interlayer or hydrogen. No fixed charge is added. The insulator has just enough extra anions to take the electrons of the faces' cut bonds. The channel is an unstrained, ordered cell of eight atoms, and not a random alloy. The insulator was melted and quenched between the faces by the learned potential PET-MAD, with every mass set to 25 u, under restraints that keep the channel whole, its back bonds free of anions, the anions apart and the film unpolarised. Then r²SCAN relaxed it for up to about eight steps at one k-point, with the channel's inner planes held, and lined up the two sides by the potentials at their atoms. The insulator's edges are medians over 6 cells of the glass alone, which PET-MAD quenched and r²SCAN relaxed. They are from PBE0 with 1/ε∞ of exact exchange, in one snapshot of PET-MAD's zero-point and 300 K vibrations. The channel's edges are HSE06's at r²SCAN's lattice, with the valence edge raised as spin–orbit coupling raises r²SCAN's. The code is our DFT code, but for the channel's lattice and spin–orbit shift and the glass's ε∞, which are VASP's. VASP is version 6.6.1, in our patched build r9 for the channel, and our patched build r10 for the permittivity. Stacks and cells of the glass are tested by their structures, with limits of our own, and those that fail are left out of the means. A stack fails if no chain of bonds leads through its insulator, if it holds a molecule of N₂, or if it partly crystallised. A cell of the glass fails for either of the last two reasons, and also counts as partly crystallised if neighbouring cations' bond-order vectors q₆ overlap by over 0.5 on average. One with a bond between two anions is also run in r²SCAN on 2×2×2 k-points, and fails unless it has a gap of at least 0.5 eV there. Any that fail several tests are counted under only one. The method's own check against measurements was made without these tests. In 4 of the 6 cells of the glass that count, the conduction edge passes over a different number of empty levels in the snapshot than at rest, so its shift with the vibrations is partly a change of level. PET-MAD gives forces in two ways, as the gradient of its energy and by a quicker direct prediction, which needn't agree with it. The glass alone was quenched with the gradient. The stacks, and the glasses in the method's own check against measurements, were quenched with the direct forces. On average, the middles of the stacks' films are 94% as dense as the glass. The optical permittivity is from r²SCAN in VASP.", "check_against_measurements": {"summary": "This method failed its check, against internal photoemission from one group on 12 channels and photoemission from seven groups on silicon. Between channels, a change in the insulator's conduction edge over the channel's valence edge was 0.68 eV off (root mean square), where 0.5 was allowed and predicting no change gives 0.70. A change of insulator was 0.69 eV off for electrons, against 0.64, and 0.87 for holes, against 0.92. Without silica, both were about twice as far off as predicting no change. Against internal photoemission, the conduction edges of insulators other than silica lay 0.5 eV too low on silicon, on average, and 0.5 eV too high on germanium. Barriers for holes were 0.7 eV too high on average, and Al₂O₃'s and HfO₂'s on silicon 0.9 to 2.3 eV too high. Nine of the alloy channels weren't compared, SiGe among them. The channel's gap, which the barrier for electrons subtracts, is unchecked, as are the density, the permittivity and the bonds.", "properties": {}}, "caveats": ["The potential feels no long-range field, and it sets where the ions near the interface end up, and so the interface's dipole. Melting eight pairs again in r²SCAN moved their mean barriers by up to 0.7 eV, and the standard errors leave that out.", "A stack has a gap if r²SCAN gives it over 0.3 eV at its one k-point. The others are averaged in, and the mean is unsound if they are the majority.", "By our own rule, a cell is partly crystallised if its cations' strongest Bragg peak is over half a perfect crystal's. Glassy ones have 0.15 to 0.4 of it, and some lie between.", "The hybrid's gaps of these glasses can miss those of real films by about 2 eV either way. Silica's is 9.9 eV against a measured 8.9 (Afanas'ev and Stesmans, 2000)."], "against_photoemission": "This very pair wasn't compared. In the check's TiO₂ on Si, the barrier for holes is 1.13 eV above one group's measured value. This design may miss by another amount.", "percent_of_stacks_with_a_gap": 50.0, "channel_gap_ev": 0.915, "values": {"electron_barrier_ev": 0.306, "hole_barrier_ev": 3.65, "insulator_gap_ev": 4.872, "density_g_cm3": 3.674, "optical_permittivity": 4.59}, "standard_errors_of_sampling": {"electron_barrier_ev": 0.052, "hole_barrier_ev": 0.077, "insulator_gap_ev": 0.068, "density_g_cm3": 0.06, "optical_permittivity": 0.087}, "standard_deviation_between_stacks_ev": 0.153, "with_the_glass_edges_from": {"r2scan": {"electron_barrier_ev": -0.397, "hole_barrier_ev": 2.895}, "hse06": {"electron_barrier_ev": 0.136, "hole_barrier_ev": 3.554}, "dielectric_dependent_pbe0_at_rest": {"electron_barrier_ev": 0.393, "hole_barrier_ev": 3.794}}, "tests_of_the_structures": {"stacks": {"calculated": 10, "passed": 10}, "cells_of_the_glass": {"calculated": 6, "passed": 6}}, "definitions": "The barrier for holes is the channel's valence edge less the insulator's, and that for electrons is the insulator's conduction edge less the channel's. By our own rule, the glass's valence edge passes over one filled level for every 20 anions, which in oxides usually puts it 0.2 to 0.7 eV under the highest, and with nitrogen can put it further. Its conduction edge passes over up to as many empty levels that are spread over fewer than ten atoms.", "run_times": ["r²SCAN and HSE06 on the channel's crystal in our DFT code (8 atoms): 120 s on 16 vCPUs (Intel Xeon).", "melt and quench of the insulator on the channel with PET-MAD, 10 runs (224 atoms): 690 to 1,051 s each on 16 vCPUs (AMD EPYC, Intel Xeon).", "r²SCAN relaxation of the stack in our DFT code, 10 runs (224 atoms): 220 to 467 s each on 16 vCPUs (AMD EPYC, Intel Xeon).", "melt, quench and vibrations of the glass with PET-MAD, on its energy's gradient, 6 runs (105 atoms): 2,030 to 4,147 s each on 4 vCPUs (AMD EPYC, Intel Xeon).", "r²SCAN relaxation of the glass in our DFT code, 6 runs (105 atoms): 152 to 513 s each on 16 vCPUs (AMD EPYC, Intel Xeon).", "levels of the glass in our DFT code, once with HSE06 and twice with dielectric-dependent PBE0, 6 runs (105 atoms): 256 to 334 s each on 16 vCPUs (AMD EPYC)."]}